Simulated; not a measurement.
{"formula": "AuSn4", "space_group": "Ccce", "property": "relaxed structure and ground state", "method": {"name": "vdW-DF-cx", "program": "VASP 6.6.1", "in_general": "The crystal is relaxed with density functional theory in VASP, a plane-wave PAW code, using vdW-DF-cx, a nonlocal van der Waals functional, with spin. DFT starts from a learned potential's guess (PET-MAD or PET-OMat) where that lies near the starting structure, and from the starting structure too where the guess goes far. A few collinear magnetic orders are tried wherever a moment survives, and the relaxation keeps the starting symmetry unless such an order lowers it. All this is at 0 K, for perfectly ordered crystals, without zero-point energy, spin–orbit coupling or a Hubbard U. VASP gives the energies, forces and stresses, and our own optimiser moves the atoms and the cell, with the stress corrected for the finite cutoff."}, "structure": {"origin_choice": 2, "cell": {"a": 6.553, "b": 11.732, "c": 6.528}, "sites": [["Au", "4a", 0, 0.25, 0.25], ["Sn", "16i", 0.1623, 0.1195, 0.5836]], "relaxed_in": "vdW-DF-cx", "starting_structure": "a calculated one from the Materials Project", "before_relaxation": {"space_group": "Ccce", "origin_choice": 2, "cell": {"a": 6.494, "b": 11.966, "c": 6.567}, "sites": [["Au", "4a", 0, 0.25, 0.25], ["Sn", "16i", 0.1645, 0.119, 0.5827]]}}, "values": {"volume_Å3_per_atom": 25.1, "density_g_per_cm3": 8.89, "formation_energy_eV_per_atom": -0.089, "band_gap_eV": 0.0, "magnetic_order": "none"}, "measured": ["Measured at an unlisted temperature, in space group Aea2: a = 6.512 Å, b = 6.516 Å and c = 11.707 Å (Journal of the Less Common Metals, 1984; COD 1510307). The relaxed volume is 1.0% larger. The relaxed crystal is more symmetric than the measured one: its cell's shape differs by strains of up to 0.2%, and its atoms are displaced by up to 0.09 Å."], "notes_on_the_results": {"notes": ["Relaxed AuSn₄: space group Ccce, 10 atoms in the primitive cell, 25.10 Å³ per atom, 8.89 g/cm³", "Neighbours: Au has 8 Sn (4 at 2.87 and 4 at 2.90 Å) [square antiprism]. Sn has 2 Au at 2.87 and 2.90 Å and 7 Sn (2 at 3.03 to 3.04 and 5 at 3.45 to 3.46 Å).", "Formation energy: −0.089 eV per atom, from fcc Au (space group Fm-3m) and white Sn (space group I4_1/amd; vdW-DF-cx puts this form 56 meV per atom lower than grey Sn).", "Magnetism: no moments survive from a start with parallel spins.", "Band gap (vdW-DF-cx): none, so it is a metal. The density of states at the Fermi level, averaged over about 0.1 eV, is 0.44 per eV per atom."]}, "run_times": {"this_calculation": ["The learned potential PET-MAD, first guess at the structure, which DFT may not use (10 atoms): 12 s on 4 vCPUs (AMD EPYC).", "VASP, vdW-DF-cx single point, 2 runs (10 atoms): 74 s (3×3×3 k-mesh, spin-polarised, light settings) and 2.8 min (200 k-points) on 16 vCPUs (Intel Xeon).", "The learned potential PET-OMat, finite-difference Hessian to precondition DFT's relaxation, 2 runs (10 atoms): 11 to 13 s each on 4 vCPUs (AMD EPYC).", "VASP, vdW-DF-cx relaxation, 2 runs (10 atoms): 7.6 min (96 k-points, 6 steps) and 9.5 min (200 k-points, 4 steps) on 16 vCPUs.", "VASP, vdW-DF-cx single point with band energies (10 atoms, 180 k-points, bands at 100 k-points): 7.0 min on 16 vCPUs (Intel Xeon).", "Together these used 7.5 vCPU-hours."]}}